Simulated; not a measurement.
{"formula": "AgAu12In6", "space_group": "P-1", "property": "electric field gradients and quadrupole couplings", "method": {"name": "r²SCAN", "program": "dft", "known_error": "These runs use's own PAW data, which differ from the ground state's."}, "notes": ["The gradients are for atoms at rest. Vzz is the tensor's principal value of largest size. A coupling is the size of eQVzz/h, for the isotope's tabulated quadrupole moment Q (Stone, IAEA, INDC(NDS)-0833, 2021). A site's number counts its element's sites in the structure's order.", "Spin–orbit coupling is left out, which can move the gradients at and beside Au and In. In our tests it moved some heavy elements' by next to nothing, and Bi's in Bi₂Se₃ by over half.", "The remaining notes are on the crystal's structure and ground state.", "The crystal's structure is within 0.1 Å of space group R-3."], "caution": "Some of these results are doubtful; see the notes after them.", "structure": {"cell": {"a": 7.66, "b": 7.609, "c": 7.622, "alpha": 106.11, "beta": 105.62, "gamma": 106.26}, "sites": [["Ag", "1a", 0, 0, 0], ["Au", "2i", 0.0763, 0.7157, 0.156], ["Au", "2i", 0.1403, 0.4133, 0.2793], ["Au", "2i", 0.1564, 0.0759, 0.7158], ["Au", "2i", 0.2805, 0.1405, 0.414], ["Au", "2i", 0.2836, 0.8424, 0.9224], ["Au", "2i", 0.4135, 0.2781, 0.1403], ["In", "2i", 0.1663, 0.4356, 0.6548], ["In", "2i", 0.3448, 0.8325, 0.5624], ["In", "2i", 0.4366, 0.6546, 0.1653]], "relaxed_in": "r²SCAN", "starting_structure": "a calculated one from the Alexandria database"}, "values": {"sites": {"Ag": {"Vzz_1e21_V_per_m2": 2.81, "asymmetry": 0.05}, "Au1": {"Vzz_1e21_V_per_m2": 13.9, "asymmetry": 0.58, "Vzz_axis": "at 74° to its shortest bond (to In)", "isotope": "197Au", "quadrupole_coupling_size_MHz": 184, "highest_NQR_line_MHz": 96.9}, "Au2": {"Vzz_1e21_V_per_m2": -10.6, "asymmetry": 0.59, "Vzz_axis": "at 76° to its shortest bond (to In)", "isotope": "197Au", "quadrupole_coupling_size_MHz": 140, "highest_NQR_line_MHz": 74.2}, "Au3": {"Vzz_1e21_V_per_m2": 14.6, "asymmetry": 0.5, "Vzz_axis": "at 88° to its shortest bond (to Au)", "isotope": "197Au", "quadrupole_coupling_size_MHz": 193, "highest_NQR_line_MHz": 100}, "Au4": {"Vzz_1e21_V_per_m2": -10.6, "asymmetry": 0.65, "Vzz_axis": "at 78° to its shortest bond (to In)", "isotope": "197Au", "quadrupole_coupling_size_MHz": 140, "highest_NQR_line_MHz": 74.7}, "Au5": {"Vzz_1e21_V_per_m2": 14.0, "asymmetry": 0.58, "Vzz_axis": "at 88° to its shortest bond (to Au)", "isotope": "197Au", "quadrupole_coupling_size_MHz": 186, "highest_NQR_line_MHz": 98.0}, "Au6": {"Vzz_1e21_V_per_m2": -10.6, "asymmetry": 0.59, "Vzz_axis": "at 78° to its shortest bond (to In)", "isotope": "197Au", "quadrupole_coupling_size_MHz": 140, "highest_NQR_line_MHz": 73.7}, "In1": {"Vzz_1e21_V_per_m2": 9.15, "asymmetry": 0.81, "isotope": "115In", "quadrupole_coupling_size_MHz": 171, "highest_NQR_line_MHz": 26.9}, "In2": {"Vzz_1e21_V_per_m2": 8.28, "asymmetry": 0.93, "isotope": "115In", "quadrupole_coupling_size_MHz": 155, "highest_NQR_line_MHz": 23.9}, "In3": {"Vzz_1e21_V_per_m2": 8.68, "asymmetry": 0.88, "isotope": "115In", "quadrupole_coupling_size_MHz": 162, "highest_NQR_line_MHz": 25.2}}}, "ground_state": {"method": "r²SCAN", "program": "dft", "energy_above_hull_meV_per_atom": 45, "magnetic_order": "none"}, "notes_on_the_results": {"notes": ["By Löwdin's projections in the DFT code, Au1's d orbitals hold 9.72 electrons, and dxy + dx²−y² − (dxz + dyz)/2 − dz² is −0.02, with z along the axis of Vzz; Au3's d orbitals hold 9.72 electrons, and dxy + dx²−y² − (dxz + dyz)/2 − dz² is −0.02, with z along the axis of Vzz; Au5's d orbitals hold 9.72 electrons, and dxy + dx²−y² − (dxz + dyz)/2 − dz² is −0.02, with z along the axis of Vzz. These counts move charge from anions to cations, so they compare only between sites with like neighbours, and to about 0.03 electron. A positive imbalance makes Vzz more positive, but uneven p orbitals, which aren't counted, often outweigh it.", "The gradient at Au1, Au2, Au3, Au4, Au5 and Au6 is less sure than the known error says. Those of linear gold(I) were 11 to 38% too small, and those of square-planar gold(III) up to 1.9 mm/s off, most of all where the measured one is near zero.", "At Ag, In1, In2 and In3, a coarser mesh of k-points may change the gradient by up to a quarter, or by 0.04 × 10²¹ V/m² where it is small.", "Where the asymmetry is near 1, Vzz's sign and axis say little."]}, "run_times": {"this_property": ["r²SCAN single point with electric field gradients (19 atoms, 560 k-points): 3.5 min on 16 vCPUs (Intel Xeon).", "r²SCAN single point with electric field gradients on a coarser k-mesh as a check (19 atoms, 294 k-points): 54 s on 16 vCPUs (Intel Xeon).", "r²SCAN single point (19 atoms, 294 k-points): 44 s on 16 vCPUs (AMD EPYC).", "Together these used 83 vCPU-minutes."]}}